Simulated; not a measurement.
{"formula": "Ba3Nb2O7", "space_group": "I4/mmm", "property": "phonon spectrum", "method": {"name": "harmonic phonons by finite displacements in r²SCAN", "program": "The DFT code for the forces and phonopy 4.13 for the interpolation, with our own scripts for the force constants and sums", "known_error": "In our tests on crystals that r²SCAN makes metals without moments, the entropy at 298 K was typically 2% from the measured one and at worst 13% too low (13 crystals), the highest optical frequency at Γ, without any longitudinal shift, typically 4% and at worst 14% (14), and the zone's boundary wasn't tested."}, "notes": ["The force constants are from frozen waves at 4 distinct wavevectors, on a superlattice that is at least 8 Å across.", "The electrons are smeared by 0.15 eV, which weakens any anomaly that comes from the Fermi surface.", "On a superlattice under 10 Å across the displacements may be off by 5% or more, since it has few of the long waves on which they rest.", "The sums over the modes are given whether or not the crystal survives to each temperature, and leave out anharmonicity, thermal expansion and the electrons' part.", "The k-points can move a metal's low modes far: in our tests a denser mesh raised one by half in one metal, and made a large imaginary one real in another.", "An instability that the Fermi surface causes between the calculated wavevectors could be missed, as could a weak one to a uniform strain.", "The Debye temperature is that of a Debye spectrum with the same mean frequency, and can lie far from the usual one, which rests on the sound waves.", "The dispersion's lines are in the reciprocal axes of the conventional cell, and run from Γ up to the wave that doubles the primitive cell. A point with * is interpolated, which is least sure for the lowest branches, and can make a real mode imaginary. On a superlattice under 10 Å across, a low mode with * can be off by half or more, as one was in our test of HfVGe.", "Wavevectors q are in the reciprocal axes of the conventional cell."], "caution": "Some of these results are doubtful; see the notes after them.", "values": {"has_imaginary_modes": false, "highest_frequency_cm-1": 664, "optical_frequencies_at_gamma_cm-1": [73, 73, 84, 84, 126, 131, 135, 135, 135, 135, 150, 199, 229, 229, 230, 230, 336, 336, 349, 356, 367, 367, 369, 369, 377, 414, 458, 519, 520, 520, 527, 528, 528], "frequencies_at_zone_boundary_cm-1": {"q = (0, 0, 1)": [36, 36, 52, 52, 75, 91, 91, 91, 133, 133, 137, 137, 139, 153, 201, 222, 222, 236, 236, 336, 336, 349, 357, 368, 368, 369, 369, 388, 402, 472, 501, 520, 520, 528, 528, 536], "q = (1/2, 0, 1/2)": [82, 82, 90, 91, 92, 99, 108, 110, 131, 144, 161, 172, 182, 212, 225, 234, 250, 258, 265, 319, 329, 330, 354, 361, 378, 394, 397, 414, 440, 455, 470, 507, 512, 514, 550, 590], "q = (1/2, 1/2, 0)": [95, 98, 99, 105, 112, 112, 113, 114, 119, 160, 179, 182, 183, 186, 198, 205, 243, 245, 258, 313, 314, 347, 351, 359, 361, 401, 415, 418, 418, 432, 444, 561, 575, 606, 632, 664]}, "dispersion_cm-1": {"(ζ, 0, 0)": {"ζ = 0": [0, 0, 0, 73, 73, 84, 84, 126, 131, 135, 135, 135, 135, 150, 199, 229, 229, 230, 230, 336, 336, 349, 356, 367, 367, 369, 369, 377, 414, 458, 519, 520, 520, 527, 528, 528], "ζ = 1/2*": [82, 82, 90, 91, 92, 100, 107, 111, 131, 144, 161, 173, 182, 212, 224, 234, 250, 258, 265, 319, 329, 329, 354, 360, 382, 387, 404, 409, 446, 450, 471, 507, 512, 514, 550, 590], "ζ = 1": [36, 36, 52, 52, 75, 91, 91, 91, 133, 133, 137, 137, 139, 153, 201, 222, 222, 236, 236, 336, 336, 349, 357, 368, 368, 369, 369, 388, 402, 472, 501, 520, 520, 528, 528, 536]}, "(ζ, ζ, 0)": {"ζ = 0": [0, 0, 0, 73, 73, 84, 84, 126, 131, 135, 135, 135, 135, 150, 199, 229, 229, 230, 230, 336, 336, 349, 356, 367, 367, 369, 369, 377, 414, 458, 519, 520, 520, 527, 528, 528], "ζ = 1/4*": [74, 77, 78, 82, 101, 102, 103, 109, 124, 153, 188, 188, 189, 202, 212, 214, 243, 266, 270, 287, 326, 346, 350, 359, 365, 397, 406, 407, 427, 439, 469, 519, 533, 544, 565, 586], "ζ = 1/2": [95, 98, 99, 105, 112, 112, 113, 114, 119, 160, 179, 182, 183, 186, 198, 205, 243, 245, 258, 313, 314, 347, 351, 359, 361, 401, 415, 418, 418, 432, 444, 561, 575, 606, 632, 664]}, "(0, 0, ζ)": {"ζ = 0": [0, 0, 0, 73, 73, 84, 84, 126, 131, 135, 135, 135, 135, 150, 199, 229, 229, 230, 230, 336, 336, 349, 356, 367, 367, 369, 369, 377, 414, 458, 519, 520, 520, 527, 528, 528], "ζ = 1/2*": [21, 21, 44, 63, 63, 88, 88, 112, 134, 134, 136, 136, 136, 152, 200, 224, 224, 234, 234, 336, 336, 349, 357, 368, 368, 369, 369, 382, 408, 465, 509, 520, 520, 528, 528, 533], "ζ = 1": [36, 36, 52, 52, 75, 91, 91, 91, 133, 133, 137, 137, 139, 153, 201, 222, 222, 236, 236, 336, 336, 349, 357, 368, 368, 369, 369, 388, 402, 472, 501, 520, 520, 528, 528, 536]}}, "density_of_states": {"bin_width_cm-1": 40, "percent_of_modes": [0, 4, 18, 6, 9, 9, 7, 3, 9, 9, 7, 5, 4, 7, 3, 1, 0]}, "mean_frequency_cm-1": 285, "mean_frequency_by_element_cm-1": {"Ba": 105, "Nb": 244, "O": 375}, "debye_temperature_of_the_mean_frequency_K": 547, "widest_gap_cm-1": 0, "zero_point_energy_meV_per_atom": 53.1, "vibrational_free_energy_meV_per_atom": {"50 K": 53, "100 K": 51, "200 K": 38, "298 K": 18, "600 K": -84, "1000 K": -277}, "vibrational_entropy_J_per_K_mol_atoms": {"50 K": 2.0, "100 K": 6.8, "200 K": 16.3, "298 K": 24.0, "600 K": 39.8, "1000 K": 52.1}, "isochoric_heat_capacity_J_per_K_mol_atoms": {"50 K": 4.3, "100 K": 10.0, "200 K": 17.4, "298 K": 20.8, "600 K": 23.7, "1000 K": 24.5}, "isochoric_specific_heat_at_298_K_J_per_g_K": 0.351, "mean_on_site_force_constant_N_per_m": {"Ba": 99, "Nb": 385, "O": 148}, "rms_displacement_along_one_axis_at_298_K_Å": {"Ba": 0.08, "Nb": 0.057, "O": 0.083}, "rms_displacement_along_one_axis_at_0_K_Å": {"Ba": 0.036, "Nb": 0.031, "O": 0.058}, "rms_displacement_by_axis_at_298_K_Å": {"Ba": {"c": 0.075, "perpendicular to c": 0.083}, "Nb": {"c": 0.062, "perpendicular to c": 0.055}, "O": {"c": 0.081, "perpendicular to c": 0.084}}}, "structure": {"cell": {"a": 4.093, "c": 21.657}, "sites": [["Ba", "2a", 0, 0, 0], ["Ba", "4e", 0, 0, 0.1857], ["Nb", "4e", 0, 0, 0.405], ["O", "2b", 0, 0, 0.5], ["O", "4e", 0, 0, 0.3095], ["O", "8g", 0, 0.5, 0.095]], "relaxed_in": "r²SCAN", "starting_structure": "a calculated one, made by putting other elements into a structure from the Materials Project or the Crystallography Open Database and relaxing it with the learned potential PET-OMat"}, "ground_state": {"method": "r²SCAN", "program": "dft", "energy_above_hull_meV_per_atom": 0, "magnetic_order": "none"}, "notes_on_the_results": {"notes": ["The zone's boundary is listed only where a wave doubles the cell. The softest mode there has 54% of its kinetic energy on Ba, 30% on Nb and 16% on O, and moves the atoms mostly perpendicular to c. Ba moves furthest.", "The spectrum has no gap wider than 6 cm⁻¹.", "It's calculated as a metal, without LO–TO splitting, so if the real crystal has a gap, the top of each band of modes may be too low."]}, "run_times": {"this_property": ["r²SCAN single point (12 atoms, 392 k-points): 35 s on 4 vCPUs (Intel Xeon).", "r²SCAN single point, 37 runs: from 23 s (12 atoms, 392 k-points) to 2.0 min (24 atoms, 196 k-points) on 16 vCPUs (Intel Xeon), summing to 37 min.", "phonopy, phonon spectrum and thermal properties from given force constants (12 atoms): 2 s on 4 vCPUs (AMD EPYC).", "phonopy, phonon density of states from given force constants (12 atoms): 1 s on 4 vCPUs (AMD EPYC).", "phonopy, phonon dispersion from given force constants (12 atoms): 1 s on 4 vCPUs (AMD EPYC).", "Together these used 9.9 vCPU-hours."]}}